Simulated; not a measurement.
{"formula": "Mg3Rh3Sn", "space_group": "R-3m", "property": "relaxed structure and formation energy", "method": {"name": "r²SCAN", "program": "dft", "known_error": "On alloys and other crystals with few anions or none in our tests, it missed measured formation enthalpies by 0.05 eV per atom and volumes by 1.5% on average. Its competing phases and elements may have used one too. Put on one zero, their energies agreed within 0.13 meV per atom in nine of ten, but about one magnetic run in fifty ended in another state."}, "notes": ["A learned potential took the relaxation's first steps, and DFT finished it. No distortion of lower symmetry was looked for, except any that an order of spins or orbitals brings, so the crystal may be unstable against one.", "The values with spin–orbit coupling rest on a further run, with no atom moved. All the others leave it out.", "The hull is built from a list of measured and predicted phases of these elements, in the same method. Most of those were relaxed by a learned potential and then loosely by DFT, which in a few left the potential's cell as it was.", "In our tests the cohesive energies of 22 transition metals missed by 0.4 eV per atom on average, and a compound carries its elements' errors in proportion.", "The states at the Fermi level are averaged over about 0.1 eV.", "The formation energy is relative to hcp Mg, fcc Rh and grey Sn.", "Our list of phases has no other structure of this formula, so none was compared.", "r²SCAN puts grey tin, the reference for Sn, about 0.1 eV per atom too far below white tin, the metal (against the real difference in Mehl et al., arXiv:2010.07168). So a metal's formation energy can be about 0.1 eV too high for each Sn atom, as our fit to measured intermetallics also finds, with a wide scatter. That changes its energy above the hull only where elemental Sn is a competing phase."], "values": {"formation_energy_eV_per_atom": -0.58, "energy_above_hull_meV_per_atom": 7, "cohesive_energy_eV_per_atom": 4.11, "band_gap_eV": 0.0, "states_at_fermi_level_per_eV_per_atom": 0.15, "unenhanced_sommerfeld_coefficient_mJ_per_K2_per_mol_of_atoms": 0.35, "density_g_per_cm3": 6.97, "volume_Å3_per_atom": 17.03, "magnetic_order": "none", "formation_energy_with_spin_orbit_eV_per_atom": -0.576, "band_gap_with_spin_orbit_eV": 0.0, "states_at_fermi_level_with_spin_orbit_per_eV_per_atom": 0.15, "dimensions_of_bonding": 3, "is_polar": false, "nearest_neighbours_Å": {"Mg–Rh": 2.68, "Rh–Sn": 2.68}, "neighbours": {"Mg": "6 Rh (4 at 2.68 and 2 at 2.69 Å), 4 Mg at 3.10 Å and 2 Sn at 3.10 Å", "Rh": "6 Mg (4 at 2.68 and 2 at 2.69 Å), 2 Sn at 2.68 Å and 4 Rh at 3.10 Å [distorted cuboctahedron]", "Sn": "6 Rh at 2.68 Å and 6 Mg at 3.10 Å"}, "lowest_mixture_of_other_formulas": [{"formula": "Mg2Rh3Sn", "space_group": "P-3m1", "share_of_atoms": 0.643, "formation_energy_eV_per_atom": -0.664, "structure_is_from": "OQMD"}, {"formula": "Mg2Rh", "space_group": "I4/mmm", "share_of_atoms": 0.214, "formation_energy_eV_per_atom": -0.429, "structure_is_from": "the Materials Project"}, {"formula": "Mg2RhSn", "space_group": "P6_3/mmc", "share_of_atoms": 0.143, "formation_energy_eV_per_atom": -0.479, "structure_is_from": "OQMD"}], "energy_above_that_mixture_meV_per_atom": 7}, "structure": {"cell": {"a": 8.756, "c": 5.388}, "sites": [["Mg", "9d", 0.5, 0, 0.5], ["Rh", "9e", 0.5, 0, 0], ["Sn", "3b", 0, 0, 0.5]], "relaxed_in": "r²SCAN", "before_relaxation": {"source": "a calculated one from the Alexandria database", "space_group": "R-3m", "cell": {"a": 8.842, "c": 5.419}, "sites": [["Mg", "9d", 0.5, 0, 0.5], ["Rh", "9e", 0.5, 0, 0], ["Sn", "3b", 0, 0, 0.5]]}}, "notes_on_the_results": {"notes": ["The relaxed crystal is itself among the listed phases, one from Alexandria.", "No lower state came from starting with parallel spins."]}, "run_times": {"relaxation_and_ground_state": ["The learned potential PET-MAD, first guess at the structure, which DFT may not use (7 atoms): 9 s on 4 vCPUs (AMD EPYC).", "r²SCAN single point, 5 runs (7 atoms): from 7 s (7×7×7 k-mesh, light settings) to 12 s (7×7×7 k-mesh, spin-polarised, light settings) on 4 vCPUs (AMD EPYC), summing to 51 s.", "r²SCAN relaxation (7 atoms, 7×7×7 k-mesh, 4 steps): 13 s on 4 vCPUs (AMD EPYC).", "r²SCAN relaxation (7 atoms, 9×9×9 k-mesh, 4 steps): 9 s on 16 vCPUs (AMD EPYC).", "r²SCAN single point with band energies (7 atoms, 8×8×8 k-mesh, bands at 189 k-points): 16 s on 4 vCPUs (AMD EPYC).", "r²SCAN single point with density of states (7 atoms, 175 k-points, 1,400-point k-mesh for the density of states): 13 s on 4 vCPUs (AMD EPYC).", "r²SCAN+SOC single point with density of states (7 atoms, 175 k-points, 1,400-point k-mesh for the density of states): 13 s on 16 vCPUs (AMD EPYC).", "Together these used 13 vCPU-minutes."]}}